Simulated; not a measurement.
{"material": "amorphous SiO₂/largely crystalline HfO₂ with an oxide layer of Gd, at 3.6×10¹⁴ cations/cm²", "family": "thinner and thicker dipole layers between amorphous silica and largely crystalline hafnia", "design": {"dopant": "Gd", "codopant": null, "share": 50, "cations": 4}, "added_cations_1e14_per_cm2": {"Gd": 3.63}, "method": "Learned potentials made this structure. NEP89 quenched the two films, and PET-MAD relaxed them, and then, with every mass set to 25 u, melted the middle of the stack at 5000 K, held it at 3200 K for 4.5 ps, cooled it to 1400 K in 9 ps and then to 100 K, and relaxed it. r²SCAN in VASP at 420 eV (PAW, Γ point, dipole correction) then relaxed it for up to 12 steps, towards 0.12 eV/Å. Atoms tagged 0 stayed where the potentials put them, and those tagged 2 moved as one body. A threshold shift is the vacuum step of a blank, which is the same stack with a layer of HfO₂, less this stack's. The learned potential is poor for open 4f shells, so it melted Y in place of Gd, and only the DFT relaxation tells the two apart. There Gd is trivalent, with its 4f electrons held in the core, so their levels are left out of the gap. Our DFT code has no PAW file of Eu, Gd or Yb with 4f in the core, so VASP calculated these cells. The undoped ones are our DFT code's. The blank's layer has as many cations as this one. What HSE06 adds to the blank is taken from a blank with eight. No cell was tested for whether bonds still join the silica to the hafnia.", "check_against_measurements": "At this dose the method failed its check. With La, Al and Y, mean shifts from the blank were 0.165 V off, where predicting no shift gives 0.166, though the three came out in the measured order. From the stack with no layer, which wasn't the check's zero, they were 0.05 V off. The measured values were interpolated or scaled from other doses, and the other elements and quantities are unchecked at this one. Measured with Gd alone, in other stacks: about −0.35 V from a cap of unknown dose, though +0.11 V without the gate's silicon overlayer (Caraveo-Frescas et al., Applied Physics Letters, 2012).", "limits": "There is no silicon channel, gate metal or fixed charge, and the layer was put at the interface by hand. The potentials have no explicit long-range electrostatics. PET-MAD's energies favour large dipoles more than r²SCAN's do, so it probably exaggerates differences between layers. The slab's free faces can set its gap. The melt's height is fixed by an assumed volume for each oxide, which the added thickness mostly repeats.", "note": "This is one small glass. Its step scatters from glass to glass by 0.6 to 1.2 V, depending on the layer, so only the mean of many is a prediction. A state's shares are of its weight inside VASP's PAW spheres, and another division would give other shares.", "zero_of_the_shifts": "The blank only adds HfO₂ to HfO₂, which should shift nothing, yet its vacuum step lies 0.21 ± 0.05 V from that of the stack with no layer, for an unknown cause. So the zero of these shifts is unsure by about that much, and those from the blank were mostly more negative than the measured ones.", "threshold_shift_of_all_cells_V": {"mean": -0.266, "standard_error": 0.08, "cells": 127, "mean_from_the_stack_with_no_layer": -0.051}, "r2SCAN": {"vacuum_step_hafnia_less_silica_eV": -0.835, "slab_gap_eV": 4.22, "highest_filled_state_shares": {"O": 0.92, "Si": 0.0, "Hf": 0.08, "Gd": 0.0}, "lowest_empty_state_shares": {"O": 0.12, "Si": 0.0, "Hf": 0.87, "Gd": 0.01}, "threshold_shift_V": -0.697, "largest_force_left_eV_per_angstrom": 0.149, "dopants": {"Gd": {"effective_coordination_number": 5.68, "oxygen_bond_angstrom": 2.318, "share_of_its_oxygens_on_Si": 0.65, "share_of_its_oxygens_on_Hf": 0.53}}, "Si_O_Si_bridges": 39, "oxygens_on_one_Si": 18, "O_O_bonds": 0}, "structure_from_the_learned_potentials": {"cell_angstrom": [10.5, 10.5, 28.0], "elements": "O O O O O O Si O Si Si Si O O O O O Si Si Si O O O O O O Si Si Si O O O Si O O O O Si O O O O Si O O O O Si Si O O Si Si O O Si O O O O O Si Si Si Si O O O Si O O O Si O O Hf O O Hf Hf Hf O O O Hf O O O O Hf O O O Hf O O Hf O O O O Hf O Hf O O Hf O O O O O O Hf Hf Hf O Hf Hf O O O Hf Hf O Hf O O O Hf O Hf O O O O O O O O Hf Hf O O Hf Gd Gd O Gd O O O O Gd O", "tags": "0100011001001011101011011001110111101000011011110111000011000001101010102222111211211221221221212221112212222111221111111222111212112121212222111111111111", "positions_angstrom": [[2.609, 7.785, 8.404], [7.427, 4.445, 11.452], [5.663, 5.964, 8.621], [4.306, 8.141, 6.456], [8.296, 1.01, 6.293], [0.618, 8.162, 13.265], [8.852, 3.665, 11.592], [8.242, 5.737, 7.616], [5.286, 4.387, 8.555], [5.225, 1.828, 15.585], [10.488, 8.053, 6.57], [6.395, 3.799, 7.546], [2.054, 3.329, 12.608], [2.153, 3.563, 5.836], [5.233, 3.97, 10.13], [1.429, 9.85, 9.342], [1.201, 4.53, 11.916], [8.825, 5.439, 6.13], [1.287, 8.243, 9.196], [3.838, 4.085, 7.893], [6.834, 10.012, 10.317], [1.812, 5.913, 12.538], [0.274, 1.742, 6.126], [5.542, 2.565, 12.283], [4.79, 7.531, 13.871], [6.728, 1.001, 6.623], [0.624, 3.317, 6.37], [4.629, 8.51, 12.596], [7.653, 7.27, 9.865], [10.07, 0.181, 10.973], [6.477, 1.127, 8.251], [5.652, 0.271, 9.387], [9.342, 6.275, 15.933], [4.601, 0.972, 10.336], [5.155, 5.125, 12.686], [6.797, 8.0, 7.64], [0.476, 3.368, 9.479], [1.538, 8.068, 6.052], [9.853, 0.628, 8.321], [2.889, 5.972, 6.381], [6.051, 10.086, 6.199], [1.667, 7.506, 12.186], [1.152, 1.908, 9.78], [4.785, 4.361, 5.476], [5.691, 7.983, 11.471], [1.335, 4.47, 10.302], [5.843, 4.036, 11.66], [0.337, 0.506, 9.601], [9.567, 6.902, 5.832], [9.452, 3.324, 10.086], [7.117, 8.451, 10.859], [10.389, 5.064, 16.398], [9.976, 4.324, 5.8], [4.895, 9.647, 8.521], [7.15, 6.618, 8.434], [6.222, 2.207, 5.639], [4.912, 10.093, 12.89], [1.018, 7.642, 10.684], [7.487, 4.775, 5.367], [0.604, 3.731, 7.925], [3.409, 4.463, 6.359], [5.507, 8.925, 7.202], [6.265, 3.812, 5.925], [5.101, 5.943, 14.128], [3.093, 8.257, 12.092], [0.049, 7.833, 8.222], [10.098, 4.508, 12.269], [2.859, 7.511, 6.821], [5.232, 3.12, 16.516], [9.984, 9.557, 6.221], [8.215, 8.765, 12.016], [9.77, 0.587, 6.714], [8.981, 3.487, 20.619], [1.988, 8.738, 20.626], [7.231, 10.152, 21.104], [3.731, 1.092, 22.633], [2.397, 3.708, 16.943], [2.335, 0.378, 15.207], [2.269, 2.643, 18.596], [5.483, 2.239, 22.207], [5.354, 5.566, 17.394], [2.124, 0.824, 17.524], [3.736, 8.783, 22.584], [9.879, 9.671, 12.63], [3.84, 9.92, 19.02], [1.984, 6.016, 20.816], [7.234, 6.343, 22.628], [3.032, 7.366, 17.984], [7.233, 4.902, 21.103], [1.984, 3.488, 20.622], [8.848, 1.593, 16.989], [5.486, 3.485, 20.62], [3.732, 10.151, 21.108], [0.275, 7.664, 18.068], [8.983, 8.736, 20.622], [7.276, 5.742, 16.734], [0.234, 6.343, 22.63], [5.481, 0.765, 20.818], [7.233, 1.093, 22.629], [1.994, 0.209, 13.31], [8.824, 8.703, 18.508], [5.048, 0.459, 16.485], [8.982, 2.24, 22.204], [3.734, 3.534, 22.578], [3.588, 4.576, 18.973], [1.985, 7.487, 22.208], [1.983, 0.766, 20.818], [0.232, 1.094, 22.631], [3.735, 6.341, 22.629], [6.815, 2.108, 18.6], [1.787, 9.15, 16.215], [4.174, 2.035, 18.823], [0.233, 10.153, 21.107], [3.733, 4.902, 21.102], [0.048, 0.679, 17.319], [0.64, 1.316, 15.416], [5.524, 0.508, 18.435], [3.362, 5.642, 17.193], [0.202, 2.227, 18.663], [1.325, 5.939, 16.132], [6.498, 5.882, 14.909], [5.484, 7.488, 22.204], [1.983, 2.239, 22.206], [0.232, 8.784, 22.582], [5.49, 3.686, 18.461], [7.736, 7.301, 17.865], [3.749, 1.888, 14.705], [8.983, 0.763, 20.816], [2.148, 9.03, 18.44], [5.481, 8.737, 20.619], [0.218, 7.829, 16.169], [7.262, 9.976, 18.945], [5.484, 6.014, 20.814], [8.092, 3.929, 16.516], [7.23, 8.785, 22.579], [6.567, 1.697, 14.685], [7.233, 3.536, 22.58], [10.17, 4.654, 17.949], [0.23, 3.535, 22.577], [0.233, 4.903, 21.104], [8.984, 7.488, 22.207], [8.984, 6.015, 20.816], [0.23, 9.962, 18.991], [8.73, 3.14, 18.352], [6.91, 0.804, 12.715], [8.866, 2.347, 14.941], [8.523, 2.433, 12.569], [3.512, 1.398, 12.149], [7.298, 4.648, 18.918], [8.861, 0.23, 13.844], [9.481, 9.399, 16.656], [3.834, 5.392, 15.049], [2.217, 3.868, 14.785], [0.015, 3.917, 15.248]]}, "structure_after_r2SCAN": {"cell_angstrom": [10.5, 10.5, 28.0], "elements": "O O O O O O Si O Si Si Si O O O O O Si Si Si O O O O O O Si Si Si O O O Si O O O O Si O O O O Si O O O O Si Si O O Si Si O O Si O O O O O Si Si Si Si O O O Si O O O Si O O Hf O O Hf Hf Hf O O O Hf O O O O Hf O O O Hf O O Hf O O O O Hf O Hf O O Hf O O O O O O Hf Hf Hf O Hf Hf O O O Hf Hf O Hf O O O Hf O Hf O O O O O O O O Hf Hf O O Hf Gd Gd O Gd O O O O Gd O", "tags": "0100011001001011101011011001110111101000011011110111000011000001101010102222111211211221221221212221112212222111221111111222111212112121212222111111111111", "positions_angstrom": [[2.609, 7.785, 8.404], [7.508, 4.407, 11.377], [5.663, 5.964, 8.621], [4.306, 8.141, 6.456], [8.296, 1.01, 6.293], [0.768, 8.004, 13.348], [8.924, 3.627, 11.525], [8.242, 5.737, 7.616], [5.286, 4.387, 8.555], [5.411, 1.595, 15.407], [10.488, 8.053, 6.57], [6.395, 3.799, 7.546], [2.129, 3.208, 12.474], [2.153, 3.563, 5.836], [5.274, 3.918, 10.102], [1.442, 9.844, 9.306], [1.273, 4.452, 11.872], [8.825, 5.439, 6.13], [1.293, 8.237, 9.204], [3.838, 4.085, 7.893], [6.962, 9.935, 10.232], [1.924, 5.806, 12.496], [0.274, 1.742, 6.126], [5.66, 2.524, 12.252], [4.995, 7.465, 13.872], [6.728, 1.001, 6.623], [0.624, 3.317, 6.37], [4.772, 8.427, 12.594], [7.747, 7.219, 9.832], [10.128, 0.236, 10.955], [6.477, 1.127, 8.251], [5.749, 0.203, 9.375], [9.641, 6.092, 15.722], [4.763, 0.922, 10.359], [5.264, 5.115, 12.58], [6.797, 8.0, 7.64], [0.543, 3.35, 9.458], [1.538, 8.068, 6.052], [9.853, 0.628, 8.321], [2.889, 5.972, 6.381], [6.051, 10.086, 6.199], [1.794, 7.405, 12.203], [1.239, 1.894, 9.711], [4.785, 4.361, 5.476], [5.894, 7.977, 11.498], [1.397, 4.465, 10.258], [5.933, 3.98, 11.608], [0.371, 0.519, 9.573], [9.567, 6.902, 5.832], [9.518, 3.286, 10.03], [7.321, 8.412, 10.854], [10.693, 4.91, 16.233], [9.976, 4.324, 5.8], [4.895, 9.647, 8.521], [7.15, 6.618, 8.434], [6.222, 2.207, 5.639], [4.931, 10.016, 12.893], [1.084, 7.684, 10.733], [7.487, 4.775, 5.367], [0.604, 3.731, 7.925], [3.409, 4.463, 6.359], [5.507, 8.925, 7.202], [6.265, 3.812, 5.925], [5.339, 5.872, 14.042], [3.252, 8.082, 12.078], [0.049, 7.833, 8.222], [10.173, 4.446, 12.223], [2.859, 7.511, 6.821], [5.379, 2.916, 16.298], [9.984, 9.557, 6.221], [8.477, 8.768, 11.924], [9.77, 0.587, 6.714], [9.324, 3.208, 20.37], [2.331, 8.459, 20.377], [7.575, 9.873, 20.856], [4.075, 0.813, 22.385], [2.631, 3.521, 16.817], [2.538, 0.138, 15.013], [2.609, 2.367, 18.392], [5.826, 1.96, 21.958], [5.681, 5.329, 17.212], [2.416, 0.572, 17.253], [4.08, 8.504, 22.336], [10.213, 9.681, 12.596], [4.15, 9.674, 18.784], [2.328, 5.738, 20.568], [7.577, 6.064, 22.38], [3.377, 7.139, 17.804], [7.576, 4.623, 20.854], [2.327, 3.21, 20.373], [9.136, 1.398, 16.826], [5.83, 3.206, 20.372], [4.076, 9.872, 20.859], [0.601, 7.472, 17.782], [9.326, 8.457, 20.374], [7.568, 5.556, 16.547], [0.578, 6.064, 22.382], [5.825, 0.486, 20.57], [7.577, 0.814, 22.38], [1.913, 0.002, 13.119], [9.185, 8.453, 18.274], [5.268, 0.233, 16.304], [9.326, 1.961, 21.956], [4.078, 3.255, 22.33], [3.939, 4.306, 18.769], [2.329, 7.208, 21.96], [2.327, 0.487, 20.569], [0.576, 0.815, 22.383], [4.078, 6.062, 22.381], [7.109, 1.86, 18.324], [2.134, 8.89, 15.958], [4.501, 1.772, 18.599], [0.577, 9.874, 20.858], [4.077, 4.623, 20.854], [0.321, 0.485, 17.132], [0.889, 1.122, 15.257], [5.847, 0.24, 18.228], [3.688, 5.418, 17.056], [0.535, 2.019, 18.446], [1.632, 5.751, 15.943], [6.782, 5.768, 14.727], [5.827, 7.21, 21.956], [2.327, 1.96, 21.958], [0.576, 8.505, 22.334], [5.816, 3.428, 18.229], [8.053, 7.078, 17.682], [3.922, 1.643, 14.51], [9.326, 0.484, 20.568], [2.456, 8.784, 18.194], [5.825, 8.458, 20.371], [0.515, 7.65, 15.848], [7.614, 9.733, 18.705], [5.827, 5.735, 20.566], [8.32, 3.733, 16.34], [7.574, 8.506, 22.33], [6.769, 1.487, 14.546], [7.577, 3.257, 22.332], [10.418, 4.469, 17.764], [0.574, 3.256, 22.329], [0.576, 4.624, 20.855], [9.327, 7.21, 21.959], [9.328, 5.736, 20.568], [0.558, 9.742, 18.763], [9.038, 2.928, 18.161], [7.083, 0.684, 12.56], [9.104, 2.22, 14.783], [8.612, 2.36, 12.45], [3.579, 1.325, 12.064], [7.612, 4.396, 18.722], [9.089, 0.145, 13.736], [9.812, 9.194, 16.413], [4.113, 5.267, 14.961], [2.495, 3.722, 14.658], [0.298, 3.743, 15.103]]}, "run_times": ["melt and quench of 2 cells with the learned potential PET-MAD, 64 runs (154 atoms): 1,945 to 4,539 s each on 4 vCPUs (AMD EPYC, Intel Xeon).", "r²SCAN relaxation in VASP, 128 runs (154 atoms): 628 to 22,147 s each on 16 vCPUs (AMD EPYC, Intel Xeon).", "HSE06 single point in VASP, 4 runs (154 atoms): 990 to 1,889 s each on 16 vCPUs (AMD EPYC)."]}